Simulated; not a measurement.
{"formula": "Cs2Na2USe4", "space_group": "C2/m", "property": "band gap", "method": {"name": "HSE06, without phonons or spin–orbit coupling", "program": "dft", "known_error": "We have no test on such magnets, and in our tests on four magnetic dioxides of actinides HSE06 missed the measured gap by 0.3 eV on average."}, "notes": ["Whether the gap is direct is judged in the zone of the magnetic cell, which is 4 times as large as the crystal's primitive cell and folds its bands.", "Spin–orbit coupling, which is left out, splits a partly filled f shell, and may change this gap markedly.", "The remaining notes are on the crystal's structure and ground state.", "A partly filled 5f shell has several states in r²SCAN, and a calculation can end in one that is up to 0.1 eV per atom above the lowest, with another gap and another ranking of the magnetic orders.", "The ground state's moments on uranium are the spins alone, without the orbital moments that spin–orbit coupling brings. The real moments on uranium, and their order, may be quite different, or they may vanish.", "r²SCAN puts the filled 5f levels of uranium too high and the empty ones too low, so the real gap may be much wider than r²SCAN's.", "r²SCAN+rVV10 can choose the wrong magnetic order, or give one to a crystal that really has none."], "caution": "The crystal's structure or ground state is in some doubt; see the notes after the results.", "values": {"band_gap_eV": 2.62, "gap_type": "direct", "least_direct_gap_eV": 2.62, "band_gap_with_spin_orbit_eV": null}, "structure": {"cell": {"a": 16.472, "b": 4.463, "c": 8.289, "beta": 110.1}, "sites": [["Cs", "4i", 0.1352, 0, 0.5615], ["Na", "4i", 0.3206, 0, 0.0267], ["U", "2a", 0, 0, 0], ["Se", "4i", 0.1828, 0, 0.1695], ["Se", "4i", 0.4933, 0, 0.2248]], "relaxed_in": "r²SCAN+rVV10", "starting_structure": "a calculated one from the Alexandria database"}, "ground_state": {"method": "r²SCAN+rVV10", "program": "dft", "energy_above_hull_meV_per_atom": 34, "band_gap_eV": 0.97, "band_gap_with_spin_orbit_eV": 0.8, "magnetic_order": "antiferromagnetic"}, "notes_on_the_results": {"notes": ["HSE06 with spin–orbit coupling isn't set up here for magnets. The change that the coupling makes in r²SCAN+rVV10 would leave a gap of 2.45 eV, but what it does to this partly filled shell there needn't hold in HSE06.", "The remaining notes are on the crystal's structure and ground state.", "The ground state's band edges weren't searched for again with spin–orbit coupling, so its gap with that may be too wide."]}, "run_times": {"this_property": ["HSE06 single point with band energies, with its SCF unconverged, 2 runs (36 atoms, 4 k-points, bands at 7 k-points, spin-polarised): 6.2 to 9.7 min each on 32 vCPUs (Intel Xeon).", "PBEsol+U single point, with its SCF unconverged, 2 runs (36 atoms, 4 k-points, spin-polarised): 6.5 to 10 min each on 4 vCPUs (Intel Xeon).", "PBEsol+U single point (36 atoms, 4 k-points, spin-polarised): 8.6 min on 16 vCPUs (Intel Xeon).", "PBEsol+U single point (36 atoms, 4 k-points, spin-polarised): 73 s on 4 vCPUs (Intel Xeon).", "PBEsol+U search for the lowest filling of the orbitals (36 atoms, 4 k-points, spin-polarised, light settings): 4.6 min on 16 vCPUs (AMD EPYC).", "HSE06 single point with band energies (36 atoms, 4 k-points, bands at 7 k-points, spin-polarised): 38 min on 32 vCPUs (Intel Xeon).", "Together these used 34 vCPU-hours."]}}